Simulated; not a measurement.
{"material": "VSn₂ on GaAs(001)", "family": "metallic compounds on III–V and II–VI semiconductors", "design": {"semiconductor": "GaAs", "face": "(001)", "contact": "VSn2"}, "name": "VSn₂ on GaAs(001)", "semiconductor": "GaAs", "semiconductor_face": "(001)", "contact": "VSn2", "contact_structure": "relaxed from COD 1528218", "contact_space_group": "Fddd", "spin": "none, so any magnetic order is left out", "terminating_element": null, "segregated_element": null, "method": "Periodic cells of alternating semiconductor and contact, each with two interfaces and its own orientation of the contact, which takes the strain. The learned potential PET-MAD chose each cell's endings and arrangement. Our DFT code then relaxed all but the semiconductor's middle in r²SCAN (PAW, 480 eV). A barrier joins r²SCAN's Fermi level to the bulk's HSE06 band edges through the electrostatic potential in that middle, with spin–orbit coupling in the valence edge. It and the interface energy are means of the cell's two interfaces. The interface energy is against the bulk semiconductor and the strained contact, whose strain energy is the learned potential's, at the chemical potentials given, which are in the middle of any range that is left free, and against the pure element for any added atoms. That with no reservoir has each cell at the potentials that favour it least, of those that the two crystals allow. A relaxation has settled once its forces are under 0.12 eV/Å and the next step promises under 0.03 eV, or once they are under 0.35 eV/Å and two steps have gained under 0.03 eV.", "check_against_measurements": {"summary": "This method failed its comparison with measurements on such contacts. Against 47 published barriers of cleanly laid contacts on III–V crystals, nearly all pure metals and two on an antimony-covered face, it was 0.30 eV off (root mean square), and 0.19 eV too low on average. The difference between two contacts on one crystal was 0.22 eV off, which is worse than the 0.17 eV of predicting none, though the difference between two semiconductors under one metal did beat that. These compounds, the ordered alloys and interface energies are unchecked. So these values are this method's, and aren't known to be a real contact's.", "properties": {}}, "notes": ["arsenic's chemical potential is against its layers as r²SCAN relaxed them, which lie much further apart than in grey arsenic", "every interface is clean and at 0 K; the search lets the outer 3 to 4 Å of each crystal mix, which for a reactive metal can take up most or all of the contact, as that may be only 11 Å thick", "the search is short and can miss the lowest arrangement, and the barriers have no image lowering or band bending", "the k-mesh is shifted to leave out the zone's centre, so states at a band's very edge aren't sampled; a negative barrier means that the Fermi level lies in the band, and its size is rough", "VASP supplied the band edges' small steps from the k-mesh to the true extrema, and the spin–orbit shift"], "caution": "Some of these results are doubtful; see the notes after them.", "electron_barrier_eV": 0.56, "hole_barrier_eV": 0.67, "hse06_band_gap_eV": 1.23, "interface_energy_J_per_m2": 0.94, "interface_energy_with_no_reservoir_J_per_m2": 1.18, "values_are": "means over the cells", "cells_without_a_result": 0, "barrier_standard_error_eV": 0.1, "barrier_standard_error_is": "from the 0.14 eV by which such a contact's cells usually scatter", "chemical_potentials_against_the_elements_eV": {"Ga": -0.45, "As": -0.45, "V": -0.15, "Sn": -0.08}, "cells": [{"contact_face": "(001)", "contact_strains_percent": [4.0, -0.7], "area_angstrom2": 80.4, "formula": "As44Ga40Sn41V18", "electron_barrier_eV": 0.57, "hole_barrier_eV": 0.66, "interface_energy_J_per_m2": 0.92, "rough_electron_barriers_at_the_semiconductors_upper_and_lower_faces_from_the_field_in_its_middle_eV": [0.51, 0.63], "k_mesh": [6, 2, 1], "largest_force_eV_per_angstrom": 0.081, "relaxation_settled": true, "thickest_mixed_layer_angstrom": 1.1, "contact_atoms": 59, "contact_atoms_over_3.6_angstrom_from_the_semiconductors": 43, "structure_from_the_learned_potential": {"lattice_angstrom": [[4.01, 4.01, 0.0], [-12.029, 8.019, 0.0], [4.719, -1.447, 39.96]], "species": ["Sn", "Sn", "Sn", "V", "V", "V", "V", "V", "V", "Sn", "Sn", "Sn", "As", "Sn", "Sn", "Sn", "Sn", "Sn", "As", "As", "As", "Ga", "Ga", "Ga", "Ga", "Ga", "As", "As", "As", "As", "As", "Ga", "Ga", "Ga", "Ga", "Ga", "As", "As", "As", "As", "As", "Ga", "Ga", "Ga", "Ga", "Ga", "As", "As", "As", "As", "As", "Ga", "Ga", "Ga", "Ga", "Ga", "As", "As", "As", "As", "As", "Ga", "Ga", "Ga", "Ga", "Ga", "As", "As", "As", "As", "As", "Ga", "Ga", "Ga", "Ga", "Ga", "As", "As", "As", "As", "As", "Ga", "Ga", "Ga", "Ga", "Ga", "As", "As", "As", "As", "As", "Ga", "Ga", "Ga", "Ga", "Ga", "As", "As", "As", "As", "As", "Sn", "Sn", "Sn", "Sn", "Sn", "Sn", "Sn", "Sn", "Sn", "V", "V", "V", "V", "V", "V", "Sn", "Sn", "Sn", "Sn", "Sn", "Sn", "Sn", "Sn", "Sn", "Sn", "Sn", "Sn", "V", "V", "V", "V", "V", "V", "Sn", "Sn", "Sn", "Sn", "Sn", "Sn", "Sn", "Sn", "Sn"], "cartesian_positions_angstrom": [[-6.431, 5.403, -15.958], [-1.199, 4.16, -15.7], [-7.929, 10.829, -15.703], [-4.47, 7.512, -15.221], [-7.22, 8.114, -15.191], [-9.858, 8.753, -14.93], [-3.175, 2.138, -14.806], [-1.866, 6.863, -14.841], [-0.533, 1.446, -14.786], [-5.209, 10.086, -14.7], [1.481, 3.464, -14.3], [-3.833, 4.85, -14.149], [-5.992, 6.925, -13.461], [-3.37, 7.904, -12.699], [-8.229, 8.486, -12.71], [-1.644, 2.748, -12.543], [-0.694, 5.641, -12.457], [0.715, 0.805, -12.363], [-4.015, 5.755, -11.268], [-8.063, 6.111, -11.26], [-7.886, 10.466, -11.106], [1.928, 1.965, -10.106], [-2.126, 2.04, -10.022], [-1.947, 5.947, -9.995], [-6.006, 6.034, -9.885], [-5.948, 10.012, -9.737], [1.894, 4.0, -8.654], [-1.984, 7.972, -8.552], [-1.985, 3.975, -8.53], [-9.975, 8.093, -8.485], [-6.007, 7.99, -8.42], [3.972, 4.024, -7.179], [-4.009, 4.004, -7.108], [-0.009, 3.997, -7.081], [-3.963, 7.985, -7.077], [-8.018, 8.045, -7.017], [-0.007, 1.984, -5.693], [-8.014, 5.999, -5.667], [-8.025, 10.074, -5.676], [0.002, 6.012, -5.682], [-4.003, 5.991, -5.665], [-6.015, 10.024, -4.253], [-2.005, 6.015, -4.253], [-6.015, 6.015, -4.253], [2.005, 2.005, -4.253], [-2.005, 2.005, -4.253], [-10.024, 8.019, -2.835], [-6.015, 4.01, -2.835], [-6.015, 8.019, -2.835], [2.005, 4.01, -2.835], [-2.005, 4.01, -2.835], [-4.01, 8.019, -1.418], [0.0, 4.01, -1.418], [-4.01, 4.01, -1.418], [-8.019, 8.019, -1.418], [0.0, 0.0, -1.418], [-8.019, 6.015, 0.0], [0.0, 6.015, 0.0], [-4.01, 6.015, 0.0], [-8.019, 10.024, 0.0], [0.0, 2.005, 0.0], [-2.005, 6.015, 1.418], [2.005, 2.005, 1.418], [-2.005, 2.005, 1.418], [-6.015, 6.015, 1.418], [-6.015, 10.024, 1.418], [-2.005, 8.019, 2.835], [2.005, 4.01, 2.835], [-2.005, 4.01, 2.835], [-6.015, 8.019, 2.835], [-10.024, 8.019, 2.835], [0.0, 4.01, 4.253], [-8.019, 8.019, 4.253], [0.0, 0.0, 4.253], [-4.01, 4.01, 4.253], [-4.01, 8.019, 4.253], [0.007, 6.019, 5.636], [-7.988, 10.012, 5.704], [0.011, 1.987, 5.67], [-4.049, 6.03, 5.666], [-8.035, 6.022, 5.722], [-2.01, 6.058, 6.989], [-2.013, 2.0, 7.047], [-10.01, 9.961, 7.076], [-6.025, 6.055, 7.143], [-6.011, 10.018, 7.197], [-2.02, 4.066, 8.378], [1.955, 3.969, 8.439], [-5.972, 3.983, 8.488], [-10.05, 8.043, 8.654], [-5.982, 8.013, 8.676], [-0.075, 3.918, 9.806], [-3.958, 4.062, 9.849], [3.861, 4.063, 9.943], [-3.86, 7.967, 10.008], [-8.02, 8.04, 10.106], [0.666, 5.998, 11.287], [-0.776, 2.052, 11.352], [-7.79, 5.949, 11.46], [-8.164, 10.165, 11.462], [-3.625, 5.892, 11.432], [-5.701, 6.146, 13.186], [-0.191, 4.085, 13.284], [-3.273, 3.902, 13.402], [-9.921, 9.968, 13.508], [-10.885, 7.245, 13.567], [-4.912, 8.89, 13.617], [-2.535, 6.698, 15.08], [-1.113, 1.281, 15.157], [-7.857, 8.005, 15.267], [-4.644, 4.731, 15.567], [0.838, 3.342, 15.639], [-1.669, 3.99, 15.633], [-7.07, 5.355, 15.701], [-8.415, 10.669, 15.817], [-5.941, 10.06, 15.809], [0.202, 6.058, 16.424], [-5.148, 7.382, 16.598], [-10.502, 8.715, 16.664], [-2.948, 5.09, 17.909], [2.404, 3.77, 18.09], [-8.28, 6.41, 18.086], [-6.017, 4.23, 18.015], [-0.66, 2.913, 18.004], [-7.376, 9.578, 18.188], [-5.192, 7.392, 19.59], [0.227, 6.004, 19.511], [-10.47, 8.681, 19.651], [-2.548, 6.613, 20.218], [-1.045, 1.4, 20.302], [-7.892, 7.941, 20.381], [-4.423, 4.743, 20.3], [0.803, 3.257, 20.398], [-5.741, 10.088, 20.482], [-7.106, 5.318, 21.143], [-1.818, 4.014, 20.999], [-8.481, 10.7, 21.183], [-4.09, 6.277, 22.549], [1.403, 4.863, 22.59], [-9.364, 7.604, 22.78], [-0.916, 7.1, 22.458], [0.419, 1.771, 22.75], [-6.319, 8.462, 22.718]]}, "structure_relaxed_in_r2scan": {"lattice_angstrom": [[4.01, 4.01, 0.0], [-12.029, 8.019, 0.0], [4.656, -1.496, 39.919]], "species": ["Sn", "Sn", "Sn", "V", "V", "V", "V", "V", "V", "Sn", "Sn", "Sn", "As", "Sn", "Sn", "Sn", "Sn", "Sn", "As", "As", "As", "Ga", "Ga", "Ga", "Ga", "Ga", "As", "As", "As", "As", "As", "Ga", "Ga", "Ga", "Ga", "Ga", "As", "As", "As", "As", "As", "Ga", "Ga", "Ga", "Ga", "Ga", "As", "As", "As", "As", "As", "Ga", "Ga", "Ga", "Ga", "Ga", "As", "As", "As", "As", "As", "Ga", "Ga", "Ga", "Ga", "Ga", "As", "As", "As", "As", "As", "Ga", "Ga", "Ga", "Ga", "Ga", "As", "As", "As", "As", "As", "Ga", "Ga", "Ga", "Ga", "Ga", "As", "As", "As", "As", "As", "Ga", "Ga", "Ga", "Ga", "Ga", "As", "As", "As", "As", "As", "Sn", "Sn", "Sn", "Sn", "Sn", "Sn", "Sn", "Sn", "Sn", "V", "V", "V", "V", "V", "V", "Sn", "Sn", "Sn", "Sn", "Sn", "Sn", "Sn", "Sn", "Sn", "Sn", "Sn", "Sn", "V", "V", "V", "V", "V", "V", "Sn", "Sn", "Sn", "Sn", "Sn", "Sn", "Sn", "Sn", "Sn"], "cartesian_positions_angstrom": [[-6.426, 5.406, -15.912], [-1.147, 4.184, -15.686], [-7.906, 10.836, -15.702], [-4.47, 7.525, -15.188], [-7.156, 8.112, -15.202], [-9.851, 8.766, -14.924], [-3.15, 2.183, -14.76], [-1.775, 6.884, -14.795], [-0.464, 1.462, -14.791], [-5.194, 10.099, -14.66], [1.514, 3.506, -14.27], [-3.752, 4.877, -13.994], [-5.94, 6.931, -13.412], [-3.256, 8.001, -12.712], [-8.227, 8.502, -12.718], [-1.563, 2.811, -12.533], [-0.616, 5.633, -12.422], [0.726, 0.766, -12.35], [-3.96, 5.858, -11.241], [-8.041, 6.143, -11.212], [-7.893, 10.46, -11.076], [1.922, 1.932, -10.086], [-2.166, 2.022, -10.038], [-1.869, 5.95, -9.965], [-5.978, 6.04, -9.862], [-5.937, 10.019, -9.712], [1.891, 3.985, -8.64], [-1.993, 7.977, -8.526], [-1.994, 3.966, -8.518], [-9.975, 8.085, -8.436], [-5.999, 7.993, -8.394], [3.957, 4.029, -7.167], [-4.01, 4.009, -7.104], [-0.015, 3.992, -7.084], [-3.961, 7.991, -7.057], [-8.009, 8.05, -7.0], [-0.008, 1.99, -5.68], [-8.014, 6.004, -5.656], [-8.023, 10.082, -5.665], [-0.001, 6.009, -5.679], [-4.004, 5.99, -5.656], [-6.015, 10.024, -4.253], [-2.005, 6.015, -4.253], [-6.015, 6.015, -4.253], [2.005, 2.005, -4.253], [-2.005, 2.005, -4.253], [-10.024, 8.019, -2.835], [-6.015, 4.01, -2.835], [-6.015, 8.019, -2.835], [2.005, 4.01, -2.835], [-2.005, 4.01, -2.835], [-4.01, 8.019, -1.418], [0.0, 4.01, -1.418], [-4.01, 4.01, -1.418], [-8.019, 8.019, -1.418], [0.0, 0.0, -1.418], [-8.019, 6.015, 0.0], [0.0, 6.015, 0.0], [-4.01, 6.015, 0.0], [-8.019, 10.024, 0.0], [0.0, 2.005, 0.0], [-2.005, 6.015, 1.418], [2.005, 2.005, 1.418], [-2.005, 2.005, 1.418], [-6.015, 6.015, 1.418], [-6.015, 10.024, 1.418], [-2.005, 8.019, 2.835], [2.005, 4.01, 2.835], [-2.005, 4.01, 2.835], [-6.015, 8.019, 2.835], [-10.024, 8.019, 2.835], [0.0, 4.01, 4.253], [-8.019, 8.019, 4.253], [0.0, 0.0, 4.253], [-4.01, 4.01, 4.253], [-4.01, 8.019, 4.253], [0.015, 6.021, 5.628], [-7.981, 10.013, 5.698], [0.015, 1.986, 5.661], [-4.045, 6.032, 5.66], [-8.033, 6.023, 5.71], [-2.0, 6.07, 6.983], [-2.005, 2.001, 7.043], [-10.006, 9.955, 7.072], [-6.026, 6.057, 7.133], [-6.004, 10.02, 7.195], [-2.003, 4.075, 8.348], [1.96, 3.967, 8.42], [-5.969, 3.996, 8.462], [-10.042, 8.039, 8.641], [-5.977, 8.016, 8.65], [-0.069, 3.907, 9.803], [-3.94, 4.065, 9.821], [3.864, 4.071, 9.926], [-3.857, 7.934, 9.987], [-8.007, 8.023, 10.095], [0.682, 6.021, 11.204], [-0.792, 2.05, 11.327], [-7.764, 5.921, 11.434], [-8.185, 10.157, 11.441], [-3.594, 5.892, 11.391], [-5.654, 6.091, 13.134], [-0.254, 4.078, 13.348], [-3.302, 3.739, 13.391], [-9.948, 9.936, 13.476], [-10.893, 7.224, 13.549], [-4.949, 8.839, 13.547], [-2.536, 6.699, 14.99], [-1.146, 1.284, 15.077], [-7.848, 8.031, 15.185], [-4.598, 4.698, 15.51], [0.891, 3.281, 15.657], [-1.762, 3.966, 15.665], [-7.18, 5.366, 15.682], [-8.495, 10.671, 15.757], [-5.856, 10.037, 15.767], [0.171, 5.998, 16.436], [-5.162, 7.344, 16.566], [-10.519, 8.673, 16.645], [-2.962, 5.093, 17.926], [2.371, 3.758, 18.066], [-8.302, 6.44, 18.097], [-6.018, 4.214, 17.945], [-0.677, 2.872, 18.012], [-7.354, 9.579, 18.121], [-5.186, 7.347, 19.51], [0.206, 5.99, 19.452], [-10.483, 8.665, 19.592], [-2.51, 6.668, 20.213], [-1.111, 1.321, 20.312], [-7.841, 7.998, 20.361], [-4.501, 4.672, 20.259], [0.857, 3.305, 20.374], [-5.816, 10.007, 20.438], [-7.142, 5.326, 21.131], [-1.839, 3.996, 20.978], [-8.491, 10.67, 21.21], [-4.114, 6.238, 22.512], [1.408, 4.853, 22.61], [-9.363, 7.577, 22.74], [-0.909, 7.068, 22.434], [0.408, 1.759, 22.719], [-6.337, 8.431, 22.711]]}}, {"contact_face": "(001)", "contact_strains_percent": [3.0, 0.4], "area_angstrom2": 80.4, "formula": "As45Ga40Sn54V24", "electron_barrier_eV": 0.54, "hole_barrier_eV": 0.68, "interface_energy_J_per_m2": 0.96, "k_mesh": [6, 2, 1], "largest_force_eV_per_angstrom": 0.106, "relaxation_settled": true, "thickest_mixed_layer_angstrom": 0.0, "contact_atoms": 78, "contact_atoms_over_3.6_angstrom_from_the_semiconductors": 66, "structure_from_the_learned_potential": {"lattice_angstrom": [[4.01, 4.01, 0.0], [-12.029, 8.019, 0.0], [6.234, -2.234, 45.318]], "species": ["Sn", "Sn", "Sn", "V", "V", "V", "V", "V", "V", "Sn", "Sn", "Sn", "Sn", "Sn", "Sn", "Sn", "Sn", "Sn", "As", "As", "As", "As", "As", "Ga", "Ga", "Ga", "Ga", "Ga", "As", "As", "As", "As", "As", "Ga", "Ga", "Ga", "Ga", "Ga", "As", "As", "As", "As", "As", "Ga", "Ga", "Ga", "Ga", "Ga", "As", "As", "As", "As", "As", "Ga", "Ga", "Ga", "Ga", "Ga", "As", "As", "As", "As", "As", "Ga", "Ga", "Ga", "Ga", "Ga", "As", "As", "As", "As", "As", "Ga", "Ga", "Ga", "Ga", "Ga", "As", "As", "As", "As", "As", "Ga", "Ga", "Ga", "Ga", "Ga", "As", "As", "As", "As", "As", "Ga", "Ga", "Ga", "Ga", "Ga", "As", "As", "As", "As", "As", "Sn", "Sn", "Sn", "Sn", "Sn", "Sn", "Sn", "Sn", "Sn", "V", "V", "V", "V", "V", "V", "Sn", "Sn", "Sn", "Sn", "Sn", "Sn", "Sn", "Sn", "Sn", "Sn", "Sn", "Sn", "V", "V", "V", "V", "V", "V", "Sn", "Sn", "Sn", "Sn", "Sn", "Sn", "Sn", "Sn", "Sn", "Sn", "Sn", "Sn", "V", "V", "V", "V", "V", "V", "Sn", "Sn", "Sn", "Sn", "Sn", "Sn", "Sn", "Sn", "Sn"], "cartesian_positions_angstrom": [[-1.315, 7.567, -16.656], [-6.663, 8.938, -16.595], [0.04, 2.241, -16.446], [-3.986, 8.121, -15.842], [-3.368, 5.635, -15.761], [-2.679, 2.858, -15.716], [-9.315, 9.438, -15.647], [-8.692, 7.015, -15.65], [1.987, 4.374, -15.602], [-6.038, 6.212, -15.258], [-0.723, 4.928, -15.174], [-7.344, 11.555, -15.098], [-5.157, 9.156, -13.621], [-2.797, 7.19, -13.56], [-4.072, 4.145, -13.502], [1.899, 2.754, -13.417], [-1.962, 1.859, -13.302], [-7.892, 8.316, -13.19], [-8.154, 10.394, -11.45], [-3.877, 5.893, -11.449], [-8.081, 6.237, -11.445], [0.054, 5.23, -11.359], [-0.01, 2.665, -11.297], [-5.996, 6.015, -10.088], [-6.071, 10.166, -10.008], [-1.949, 5.866, -9.951], [-9.978, 10.073, -9.851], [-2.094, 1.922, -9.817], [-6.022, 8.052, -8.662], [-1.972, 7.989, -8.65], [-10.059, 8.056, -8.49], [-2.044, 3.956, -8.45], [2.062, 3.992, -8.383], [-4.011, 8.024, -7.195], [-7.988, 8.009, -7.142], [-4.067, 4.021, -7.076], [-0.007, 4.0, -7.052], [-11.991, 8.013, -6.988], [0.005, 2.012, -5.636], [-8.012, 5.999, -5.721], [-8.004, 9.984, -5.665], [-0.016, 6.021, -5.67], [-4.02, 6.044, -5.705], [-6.015, 10.024, -4.253], [-2.005, 6.015, -4.253], [-6.015, 6.015, -4.253], [2.005, 2.005, -4.253], [-2.005, 2.005, -4.253], [-10.024, 8.019, -2.835], [-6.015, 4.01, -2.835], [-6.015, 8.019, -2.835], [2.005, 4.01, -2.835], [-2.005, 4.01, -2.835], [-4.01, 8.019, -1.418], [0.0, 4.01, -1.418], [-4.01, 4.01, -1.418], [-8.019, 8.019, -1.418], [0.0, 0.0, -1.418], [-8.019, 6.015, 0.0], [0.0, 6.015, 0.0], [-4.01, 6.015, 0.0], [-8.019, 10.024, 0.0], [0.0, 2.005, 0.0], [-2.005, 6.015, 1.418], [2.005, 2.005, 1.418], [-2.005, 2.005, 1.418], [-6.015, 6.015, 1.418], [-6.015, 10.024, 1.418], [-2.005, 8.019, 2.835], [2.005, 4.01, 2.835], [-2.005, 4.01, 2.835], [-6.015, 8.019, 2.835], [-10.024, 8.019, 2.835], [0.0, 4.01, 4.253], [-8.019, 8.019, 4.253], [0.0, 0.0, 4.253], [-4.01, 4.01, 4.253], [-4.01, 8.019, 4.253], [0.031, 6.004, 5.704], [-8.058, 10.039, 5.667], [-0.013, 2.011, 5.72], [-4.003, 5.997, 5.668], [-8.011, 6.019, 5.636], [-6.02, 10.063, 6.99], [-6.024, 6.011, 7.051], [-1.993, 5.958, 7.073], [1.995, 2.037, 7.144], [-1.999, 2.003, 7.195], [-6.032, 8.075, 8.387], [-2.057, 7.981, 8.445], [-9.983, 7.984, 8.492], [-2.033, 4.042, 8.647], [2.042, 4.002, 8.665], [-4.088, 7.929, 9.815], [-7.97, 8.066, 9.858], [-4.156, 4.07, 9.942], [-11.883, 7.963, 10.011], [0.001, 4.032, 10.086], [-7.354, 5.998, 11.293], [-4.786, 6.063, 11.363], [0.223, 1.947, 11.443], [-0.122, 6.153, 11.445], [-7.639, 9.892, 11.452], [-9.727, 10.155, 13.186], [-4.16, 8.078, 13.296], [-7.27, 7.91, 13.418], [-1.873, 5.96, 13.493], [-2.838, 3.23, 13.555], [-0.873, 0.863, 13.615], [-6.494, 10.692, 15.101], [-5.098, 5.29, 15.162], [0.195, 3.983, 15.25], [-5.652, 7.999, 15.598], [0.997, 1.331, 15.642], [-8.61, 8.726, 15.646], [-3.164, 7.345, 15.708], [-0.379, 6.656, 15.753], [-1.91, 2.03, 15.837], [-7.784, 6.049, 16.448], [2.917, 3.358, 16.595], [-2.461, 4.697, 16.656], [-4.679, 6.918, 18.054], [0.637, 5.554, 18.144], [-10.033, 8.228, 18.039], [-6.923, 9.08, 17.952], [-5.598, 3.77, 18.041], [-0.244, 2.39, 18.047], [-7.768, 6.023, 19.548], [-2.431, 4.684, 19.647], [2.924, 3.339, 19.595], [-5.12, 5.269, 20.306], [0.236, 3.903, 20.323], [-6.435, 10.586, 20.265], [-5.809, 8.111, 20.375], [-0.475, 6.786, 20.434], [0.883, 1.415, 20.398], [-8.48, 8.665, 21.087], [-3.153, 7.358, 21.122], [-1.803, 1.98, 21.125], [-6.223, 6.473, 22.628], [-0.875, 5.14, 22.628], [-11.542, 7.786, 22.6], [-4.017, 4.273, 22.71], [1.356, 2.909, 22.682], [-5.331, 9.591, 22.683], [-8.454, 8.645, 24.19], [-3.137, 7.328, 24.227], [-1.801, 1.976, 24.188], [-7.7, 5.994, 24.938], [-2.368, 4.667, 24.914], [3.003, 3.309, 24.878], [-5.238, 5.371, 25.048], [0.11, 4.023, 24.988], [-6.545, 10.696, 25.006], [-5.779, 8.045, 25.766], [-0.444, 6.707, 25.72], [0.901, 1.352, 25.669], [-6.736, 4.881, 27.362], [-1.397, 3.54, 27.264], [-8.038, 10.213, 27.268], [-8.9, 7.121, 27.256], [-3.58, 5.778, 27.271], [1.766, 4.42, 27.164]]}, "structure_relaxed_in_r2scan": {"lattice_angstrom": [[4.01, 4.01, 0.0], [-12.029, 8.019, 0.0], [6.242, -2.276, 45.305]], "species": ["Sn", "Sn", "Sn", "V", "V", "V", "V", "V", "V", "Sn", "Sn", "Sn", "Sn", "Sn", "Sn", "Sn", "Sn", "Sn", "As", "As", "As", "As", "As", "Ga", "Ga", "Ga", "Ga", "Ga", "As", "As", "As", "As", "As", "Ga", "Ga", "Ga", "Ga", "Ga", "As", "As", "As", "As", "As", "Ga", "Ga", "Ga", "Ga", "Ga", "As", "As", "As", "As", "As", "Ga", "Ga", "Ga", "Ga", "Ga", "As", "As", "As", "As", "As", "Ga", "Ga", "Ga", "Ga", "Ga", "As", "As", "As", "As", "As", "Ga", "Ga", "Ga", "Ga", "Ga", "As", "As", "As", "As", "As", "Ga", "Ga", "Ga", "Ga", "Ga", "As", "As", "As", "As", "As", "Ga", "Ga", "Ga", "Ga", "Ga", "As", "As", "As", "As", "As", "Sn", "Sn", "Sn", "Sn", "Sn", "Sn", "Sn", "Sn", "Sn", "V", "V", "V", "V", "V", "V", "Sn", "Sn", "Sn", "Sn", "Sn", "Sn", "Sn", "Sn", "Sn", "Sn", "Sn", "Sn", "V", "V", "V", "V", "V", "V", "Sn", "Sn", "Sn", "Sn", "Sn", "Sn", "Sn", "Sn", "Sn", "Sn", "Sn", "Sn", "V", "V", "V", "V", "V", "V", "Sn", "Sn", "Sn", "Sn", "Sn", "Sn", "Sn", "Sn", "Sn"], "cartesian_positions_angstrom": [[-1.333, 7.602, -16.619], [-6.666, 8.984, -16.547], [0.022, 2.282, -16.441], [-3.971, 8.244, -15.816], [-3.334, 5.623, -15.725], [-2.692, 2.972, -15.771], [-9.311, 9.578, -15.661], [-8.661, 6.997, -15.611], [1.998, 4.357, -15.645], [-5.99, 6.265, -15.185], [-0.693, 4.958, -15.081], [-7.308, 11.618, -15.008], [-5.163, 9.186, -13.564], [-2.777, 7.224, -13.544], [-4.055, 4.17, -13.468], [1.807, 2.785, -13.403], [-1.974, 1.878, -13.365], [-7.886, 8.337, -13.172], [-8.166, 10.42, -11.442], [-3.876, 5.921, -11.428], [-8.09, 6.265, -11.399], [0.035, 5.215, -11.338], [0.009, 2.682, -11.219], [-6.0, 6.014, -10.07], [-6.105, 10.174, -10.004], [-1.946, 5.867, -9.928], [-9.984, 10.092, -9.846], [-2.09, 1.923, -9.831], [-6.016, 8.057, -8.647], [-1.97, 7.99, -8.629], [-10.066, 8.068, -8.478], [-2.054, 3.952, -8.435], [2.069, 4.007, -8.364], [-4.009, 8.029, -7.19], [-7.991, 8.016, -7.143], [-4.07, 4.02, -7.063], [-0.007, 4.002, -7.052], [-11.985, 8.022, -6.983], [0.004, 2.018, -5.626], [-8.01, 6.008, -5.715], [-8.005, 9.99, -5.658], [-0.018, 6.019, -5.659], [-4.021, 6.047, -5.696], [-6.015, 10.024, -4.253], [-2.005, 6.015, -4.253], [-6.015, 6.015, -4.253], [2.005, 2.005, -4.253], [-2.005, 2.005, -4.253], [-10.024, 8.019, -2.835], [-6.015, 4.01, -2.835], [-6.015, 8.019, -2.835], [2.005, 4.01, -2.835], [-2.005, 4.01, -2.835], [-4.01, 8.019, -1.418], [0.0, 4.01, -1.418], [-4.01, 4.01, -1.418], [-8.019, 8.019, -1.418], [0.0, 0.0, -1.418], [-8.019, 6.015, 0.0], [0.0, 6.015, 0.0], [-4.01, 6.015, 0.0], [-8.019, 10.024, 0.0], [0.0, 2.005, 0.0], [-2.005, 6.015, 1.418], [2.005, 2.005, 1.418], [-2.005, 2.005, 1.418], [-6.015, 6.015, 1.418], [-6.015, 10.024, 1.418], [-2.005, 8.019, 2.835], [2.005, 4.01, 2.835], [-2.005, 4.01, 2.835], [-6.015, 8.019, 2.835], [-10.024, 8.019, 2.835], [0.0, 4.01, 4.253], [-8.019, 8.019, 4.253], [0.0, 0.0, 4.253], [-4.01, 4.01, 4.253], [-4.01, 8.019, 4.253], [0.027, 6.003, 5.697], [-8.059, 10.039, 5.658], [-0.011, 2.013, 5.716], [-4.01, 5.995, 5.66], [-8.009, 6.019, 5.627], [-6.017, 10.07, 6.983], [-6.027, 6.008, 7.054], [-2.001, 5.952, 7.065], [1.995, 2.033, 7.144], [-2.002, 2.003, 7.191], [-6.028, 8.086, 8.364], [-2.074, 7.97, 8.434], [-9.98, 7.978, 8.48], [-2.043, 4.04, 8.631], [2.042, 4.007, 8.651], [-4.103, 7.93, 9.831], [-7.959, 8.063, 9.853], [-4.169, 4.067, 9.928], [-11.883, 7.926, 10.008], [-0.008, 4.022, 10.069], [-7.351, 6.017, 11.208], [-4.819, 6.046, 11.343], [0.234, 1.935, 11.401], [-0.11, 6.147, 11.43], [-7.62, 9.882, 11.447], [-9.716, 10.143, 13.164], [-4.158, 8.041, 13.362], [-7.268, 7.799, 13.403], [-1.869, 5.958, 13.466], [-2.814, 3.225, 13.545], [-0.856, 0.841, 13.56], [-6.442, 10.725, 14.992], [-5.088, 5.308, 15.07], [0.23, 4.025, 15.173], [-5.695, 7.997, 15.641], [0.96, 1.35, 15.608], [-8.483, 8.721, 15.66], [-3.061, 7.313, 15.766], [-0.414, 6.677, 15.723], [-1.796, 2.03, 15.815], [-7.769, 6.016, 16.46], [2.941, 3.346, 16.559], [-2.442, 4.666, 16.634], [-4.639, 6.921, 18.041], [0.72, 5.574, 18.102], [-9.986, 8.257, 17.982], [-6.857, 9.128, 17.982], [-5.556, 3.806, 18.067], [-0.202, 2.438, 18.065], [-7.763, 6.015, 19.525], [-2.42, 4.684, 19.63], [2.924, 3.35, 19.554], [-5.101, 5.357, 20.303], [0.259, 4.01, 20.317], [-6.415, 10.696, 20.249], [-5.77, 8.035, 20.4], [-0.426, 6.702, 20.448], [0.935, 1.34, 20.399], [-8.429, 8.686, 21.043], [-3.102, 7.374, 21.1], [-1.741, 2.001, 21.104], [-6.223, 6.468, 22.657], [-0.875, 5.14, 22.669], [-11.548, 7.798, 22.628], [-3.993, 4.25, 22.677], [1.372, 2.891, 22.631], [-5.327, 9.576, 22.643], [-8.421, 8.687, 24.189], [-3.096, 7.37, 24.239], [-1.768, 2.026, 24.182], [-7.768, 6.015, 24.9], [-2.431, 4.7, 24.9], [2.926, 3.338, 24.853], [-5.105, 5.37, 25.049], [0.24, 4.023, 24.988], [-6.435, 10.695, 24.999], [-5.779, 8.028, 25.787], [-0.426, 6.687, 25.768], [0.905, 1.34, 25.691], [-6.673, 4.93, 27.323], [-1.337, 3.562, 27.238], [-7.986, 10.24, 27.236], [-8.88, 7.14, 27.262], [-3.532, 5.798, 27.319], [1.803, 4.478, 27.202]]}}], "notes_on_the_results": {"notes": ["in cells 1 and 2 the two interfaces together are rich in the semiconductor's anions, as the search could choose among a face's endings and add atoms; a real contact with fewer to draw on could have another barrier", "the search could add or remove atoms at the chemical potentials given, as if from a reservoir, and the interface energy includes what that gained; had the two crystals been their only source, with pure elements left over, the same cells would give 1.18 J/m², or less if those elements reacted in turn", "the calculated gap is 0.2 to 0.4 eV narrower than the measured one"]}, "run_times": ["structure search with the learned potential PET-MAD, 2 runs (143 to 163 atoms): 709 to 761 s each on 16 vCPUs (AMD EPYC, Intel Xeon).", "r²SCAN relaxation in our DFT code, 2 runs (143 to 163 atoms): 457 to 683 s each on 16 vCPUs (AMD EPYC).", "r²SCAN single point in our DFT code (143 atoms): 433 s on 60 vCPUs (AMD EPYC).", "r²SCAN single point in our DFT code (163 atoms): 147 s on 60 vCPUs (AMD EPYC)."]}